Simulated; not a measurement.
{"formula": "Rb2SiOS2", "space_group": "C2/m", "property": "refractive index and optical absorption", "method": {"name": "r²SCAN+rVV10 by independent particles, moved to HSE06's gap, without excitons, local fields, phonons or spin–orbit coupling", "program": "dft", "known_error": "In our tests on 54 crystals with direct gaps over 1.2 eV, it missed the refractive index measured below the gap by 3% on average, while Abbe numbers were about a quarter too high, and absorption near the edge was often only half the measured."}, "notes": ["The remaining notes are on the crystal's structure and ground state.", "The gap in r²SCAN+rVV10 is typically 20 to 30% too narrow, by our tests."], "values": {"refractive_index_at_long_wavelengths": 1.77, "electronic_permittivity": 3.15, "refractive_index_at_589_nm": 1.81, "refractive_index_at_589_nm_by_polarisation": {"along b": 1.73, "at 58° from c": 1.79, "at 18° from a": 1.91}, "birefringence_at_long_wavelengths": 0.158, "birefringence_at_589_nm": 0.18, "abbe_number": 29, "onset_of_direct_absorption_at_1_per_μm_eV": 4.93, "onset_above_band_gap_eV": 0.35, "onset_of_direct_absorption_at_10_per_μm_eV": 5.24, "direct_absorption_at_589_nm_per_μm": 0, "efficiency_of_an_ideal_solar_cell_0.5_μm_thick_by_direct_absorption_percent": 0.0}, "structure": {"cell": {"a": 13.366, "b": 6.597, "c": 9.379, "beta": 129.75}, "sites": [["Rb", "4i", 0.0683, 0, 0.3239], ["Rb", "4i", 0.2966, 0, 0.1956], ["Si", "4i", 0.3976, 0, 0.8409], ["O", "4g", 0, 0.3188, 0], ["S", "4i", 0.2177, 0, 0.7775], ["S", "4i", 0.3928, 0, 0.6161]], "relaxed_in": "r²SCAN+rVV10", "starting_structure": "a calculated one, made by putting other elements into a structure from the Materials Project or the Crystallography Open Database and relaxing it with the learned potential PET-OMat"}, "ground_state": {"method": "r²SCAN+rVV10", "program": "dft", "energy_above_hull_meV_per_atom": 50, "magnetic_order": "none"}, "notes_on_the_results": {"notes": ["Every transition is moved up by 0.66 eV, which makes the least direct gap 4.63 eV, as in HSE06. The band gap in HSE06 is 4.58 eV, and without phonons nothing is absorbed between the two.", "The transition across r²SCAN+rVV10's least direct gap, at Γ, is weak: its Kane energy 2|p|²/m is 0.81 eV, as a mean over polarisations. That is summed over the 2 transitions within about 0.03 eV of the lowest. The first transition at that point whose mean Kane energy is 1 eV or more lies 0.47 eV higher.", "Direct absorption that is under 1 per μm, but can still matter in a thick piece, begins at the least direct gap of 4.63 eV.", "Some polarisation reaches 1 per μm at 4.69 eV, and at 5.17 eV all of them do, a spread of 0.48 eV. The first polarisation lies at 14° from a and the last along b, 90° apart.", "Up to 12 eV, the mean ε₂, smoothed by 0.1 eV, has peaks of 3.4 at 7.0 eV and 4.4 at 9.6 eV.", "The onsets share the error of HSE06's gap. In our tests on crystals other than halides to which it gave 4 to 6 eV, HSE06 missed 14 measured band gaps by 0.4 eV on average, nearly always too narrow, and 28 edges of absorption by as much, either way."]}, "run_times": {"this_property": ["HSE06 single point with band energies (12 atoms, 18 k-points, bands at 4 k-points): 11 s on 16 vCPUs (AMD EPYC).", "r²SCAN+rVV10 single point with independent-particle optics (12 atoms, 60 k-points, 98 bands, k·p interpolation between the k-points): 40 s on 4 vCPUs (AMD EPYC).", "r²SCAN+rVV10 single point with independent-particle optics (12 atoms, 60 k-points, 1 k-point for the optics, 29 empty bands): 27 s on 4 vCPUs (AMD EPYC).", "Together these used 7.4 vCPU-minutes."]}}